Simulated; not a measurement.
{"formula": "Ba3P2Se8", "space_group": "P2_1/c", "property": "point defect", "of": {"defect": "Se vacancy", "site": ["Se", "4e", 0.0695, 0.716, 0.8975]}, "method": {"name": "HSE06 supercell at one k-point, with the atoms held where r²SCAN+rVV10 left them after a search in PBEsol, and corrected for its size", "program": "VASP 6.6.1, with our DFT code for the band gap and the permittivities, and pydefect 0.10.1 for the correction", "known_error": "Seven anion vacancies' levels were 0.5 eV from measured ones on average."}, "notes": ["Only the nearest neighbours are listed, so longer bonds may be left out.", "The remaining notes are on the crystal's structure and ground state.", "The gap in r²SCAN+rVV10 is typically 20 to 30% too narrow, by our tests."], "caution": "Some of these results are doubtful; see the notes after them.", "values": {"host_band_gap_eV": 2.04, "stable_charges": null, "transition_levels": [{"charges": "+2/0", "above_valence_band_eV": null, "below_conduction_band_eV": null}]}, "structure": {"cell": {"a": 18.019, "b": 6.888, "c": 12.241, "beta": 89.69}, "sites": [["Ba", "4e", 0.0783, 0.0083, 0.1478], ["Ba", "4e", 0.2545, 0.0682, 0.4719], ["Ba", "4e", 0.4231, 0.516, 0.3271], ["P", "4e", 0.1389, 0.5459, 0.3326], ["P", "4e", 0.3619, 0.0206, 0.1673], ["Se", "4e", 0.0695, 0.716, 0.8975], ["Se", "4e", 0.0908, 0.2309, 0.8927], ["Se", "4e", 0.1248, 0.5472, 0.1537], ["Se", "4e", 0.2486, 0.5856, 0.409], ["Se", "4e", 0.2513, 0.1429, 0.2005], ["Se", "4e", 0.3781, 0.7345, 0.0913], ["Se", "4e", 0.4199, 0.0098, 0.326], ["Se", "4e", 0.421, 0.2345, 0.0646]], "relaxed_in": "r²SCAN+rVV10", "starting_structure": "a calculated one from the Materials Project"}, "ground_state": {"method": "r²SCAN+rVV10", "program": "our DFT code", "energy_above_hull_meV_per_atom": 7, "magnetic_order": "none"}, "notes_on_the_results": {"notes": ["Charges from +2 to 0 were calculated, in a supercell of 104 atoms whose images lie 13.8 Å apart. There, at one mean-value k-point, away from Γ, VASP relaxed eight defect structures with PBEsol, and then, with r²SCAN+rVV10, the best at each charge that the defect held. A relaxation stops, often at its first step in the second functional, once it is predicted to gain under 4 meV more in the first or 8 meV in the second, and that gain is counted. One that runs out of steps may have up to 50 meV left. The size correction (after Kumagai and Oba) uses a static permittivity of 11.2 to 13.6 by axis. Of three sites it is on the one that is lowest at a charge of +2, by 0.18 and 0.20 eV in PBEsol. Its other charges were started only there, and on another site its levels may differ. Of the eight sites that Se has, only three were calculated.", "VASP then ran HSE06 on two of the defect's structures and on the perfect cell, with the atoms held. Those are the states that were stable in r²SCAN or might become so, and the hybrid hasn't tested any other charge. The valence-band top is the perfect cell's highest level, moved by r²SCAN's step from its k-point to the true top, and the gap of 2.0 eV is HSE06's by our DFT code.", "As the Fermi level rises through the gap, the defect's charge seems to go from +2 to 0. (+2/0) isn't settled: at a charge of +1, the search for a trapped electron found only one that has at most a quarter of its orbital on any one atom, and whose depth this method can't give. Such a carrier can still be a small polaron that one atom shares with its neighbours. By r²SCAN or r²SCAN+rVV10, with the self-interaction taken out, most that we examined had over two thirds of their orbital on seven atoms. Whatever that state's energy, the charges +2 and 0 cross 0.50 eV above the valence-band top and 1.54 eV below the conduction-band bottom. The charge of 0 may not be stable at all, since the state at a charge of +1 may lie lower. No negative state was found to be stable in the gap.", "Counting from the valence-band top, the study from r²SCAN+rVV10's energies, in the same gap, has (+2/0) unsettled at 0.49 eV. Not all of that study's levels are settled.", "At a charge of +2, one P atom nearby moves 1.1 Å away from the site, and then has 4 Se at 2.16 to 2.58 Å. At a charge of 0, its nearest P (at first 2.21 Å away) moves about 0.85 Å outwards.", "No run was made at a negative charge, since the search stops where PBEsol shows no level of the defect's own for more electrons, so such a state isn't ruled out.", "The remaining notes are on the crystal's structure and ground state.", "Learned potentials relaxed some other structures of this formula and put them higher, and DFT didn't calculate them, so one may still be lower."]}, "run_times": {"this_property": ["Our DFT code, r²SCAN single point, 2 runs (52 atoms): 12 s (8 k-points) and 31 s (30 k-points) on 16 vCPUs (AMD EPYC).", "Our DFT code, r²SCAN single point with band energies, 3 runs (52 atoms): from 19 s (8 k-points, bands at 5 k-points) to 51 s (8 k-points, bands at 32 k-points) on 16 vCPUs (AMD EPYC), summing to 1.7 min.", "Our DFT code, HSE06 single point (52 atoms, 4 k-points): 7.3 min on 32 vCPUs (AMD EPYC).", "Our DFT code, r²SCAN DFPT Γ-point phonons, permittivity and Born charges with their ground state (52 atoms, 12 k-points, further k-points of its own for the field's response): 15 min on 16 vCPUs (AMD EPYC).", "pydefect, finite-size charge corrections, 12 runs: 2 to 5 s each on 4 vCPUs, summing to 32 s.", "Its runs, timed or not, include those on the perfect crystal, and the semilocal search for the defect's structures."]}}